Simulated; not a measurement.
{"formula": "LaBiO2Te", "space_group": "I4mm", "property": "refractive index and optical absorption", "method": {"name": "r²SCAN by independent particles, moved to HSE06's gap, without excitons, local fields, phonons or spin–orbit coupling", "program": "dft", "known_error": "In our tests on 54 crystals with direct gaps over 1.2 eV, it missed the refractive index measured below the gap by 3% on average, while Abbe numbers were about a quarter too high, and absorption near the edge was often only half the measured."}, "notes": ["The onsets share the error of HSE06's gap. In our tests on 56 compounds of Tl, Pb or Bi, HSE06 without spin–orbit coupling missed the measured gap by 0.5 eV on average, and was usually too wide.", "Coordinates of k are in the reciprocal axes of the conventional cell.", "The remaining notes are on the crystal's structure and ground state.", "Without spin–orbit coupling, the gap in r²SCAN of a compound of Pb, Bi or Po can be far wider than the real one, as it is in PbTe and Bi₂Te₃.", "With spin–orbit coupling a gap in r²SCAN is usually too narrow, so it needn't be nearer the real one than the gap without."], "caution": "Some of these results are doubtful; see the notes after them.", "values": {"refractive_index_at_long_wavelengths": 2.97, "electronic_permittivity": 8.82, "refractive_index_at_589_nm": 3.57, "refractive_index_at_589_nm_by_polarisation": {"across c": 3.77, "along c": 3.14}, "birefringence_at_long_wavelengths": 0.274, "birefringence_at_589_nm": 0.635, "abbe_number": null, "onset_of_direct_absorption_at_1_per_μm_eV": 1.79, "onset_above_band_gap_eV": 0.4, "onset_of_direct_absorption_at_10_per_μm_eV": 2.17, "direct_absorption_at_589_nm_per_μm": 7.8, "efficiency_of_an_ideal_solar_cell_0.5_μm_thick_by_direct_absorption_percent": 19.5}, "structure": {"cell": {"a": 4.068, "c": 12.886}, "sites": [["La", "2a", 0, 0, 0], ["Bi", "2a", 0, 0, 0.3128], ["O", "4b", 0, 0.5, 0.4005], ["Te", "2a", 0, 0, 0.6516]], "relaxed_in": "r²SCAN", "starting_structure": "a calculated one from the Open Quantum Materials Database"}, "ground_state": {"method": "r²SCAN", "program": "dft", "energy_above_hull_meV_per_atom": 51, "magnetic_order": "none"}, "notes_on_the_results": {"notes": ["Every transition is moved up by 0.29 eV, which makes the least direct gap 1.79 eV, as in HSE06. The band gap in HSE06 is 1.39 eV, and without phonons nothing is absorbed between the two.", "The transition across r²SCAN's least direct gap, at the zone-boundary point k = (0, 0, 1), is allowed: its Kane energy 2|p|²/m is 5.76 eV, as a mean over polarisations (8.6 across c and 0.00 along c). That is summed over the 2 transitions within about 0.03 eV of the lowest.", "Some polarisation reaches 1 per μm at 1.79 eV, and at 2.32 eV all of them do, a spread of 0.54 eV. By axis, it is first reached at 1.79 eV across c and 2.32 eV along c.", "Up to 9 eV, the mean ε₂, smoothed by 0.1 eV, has 5 peaks, of which the lowest in energy and the most prominent are 4.4 at 2.4 eV, 12 at 3.7 eV, 13 at 4.3 eV and 12 at 5.2 eV.", "Light of 589 nm lies above the direct gap, so the index there is the real part of a complex one, which we haven't tested and which can change fast with the wavelength. The mean index doesn't rise from 656 nm to 486, where it is 3.52 and 3.29, so it has no Abbe number.", "Sunlight (AM1.5G) offers 33.4 mA/cm² above the band gap of 1.39 eV, of which a film 500 nm thick on a mirror, with no reflection at its front, absorbs 19.7 by direct transitions. With only the radiative loss of a perfect absorber with that gap, a film's efficiency would be 19.5%. With so indirect a gap a real film also absorbs with a phonon's help, as silicon does, and could be far more efficient.", "If p, d or f levels of Bi and Te form a band edge, spin–orbit coupling mixes them, which can shrink the spread between polarisations. r²SCAN misplaces the f levels of La, so the transitions from or to them are unreliable.", "Spin–orbit coupling, which is left out, narrows the least direct gap by 0.63 eV, and may move the onsets by as much. The absorption at 589 nm could then be much stronger. A solar cell's efficiency could be far from this one."]}, "run_times": {"this_property": ["HSE06 single point with band energies (5 atoms, 147 k-points, bands at 3 k-points): 13 s on 16 vCPUs (AMD EPYC).", "r²SCAN single point with independent-particle optics (5 atoms, 147 k-points, 60 bands, k·p interpolation between the k-points): 23 s on 4 vCPUs (AMD EPYC).", "r²SCAN single point with independent-particle optics (5 atoms, 147 k-points, 1 k-point for the optics, 20 empty bands): 8 s on 4 vCPUs (AMD EPYC).", "Together these used 5.5 vCPU-minutes."]}}